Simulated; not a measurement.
{"material": "amorphous SiO₂/largely crystalline HfO₂ with an oxide layer of 75% Ta and 25% Zr", "family": "dipole layers between amorphous silica and largely crystalline hafnia", "design": {"dopant": "Zr", "codopant": "Ta", "share": 75}, "added_cations_1e14_per_cm2": {"Ta": 5.44, "Zr": 1.81}, "method": "Learned potentials made this structure. NEP89 quenched the two films, and PET-MAD relaxed them, and then, with every mass set to 25 u, melted the middle of the stack at 5000 K, held it at 3200 K for 4.5 ps, cooled it to 1400 K in 9 ps and then to 100 K, and relaxed it. r²SCAN at 500 eV (PAW, Γ point, dipole correction) then relaxed it for up to 12 steps, towards 0.12 eV/Å. Atoms tagged 0 stayed where the potentials put them, and those tagged 2 moved as one body. The undoped stacks' and crystalline oxides' values were calculated beforehand in the DFT code, with the same PAW files. A threshold shift is the vacuum step of a blank, which is the same stack with a layer of HfO₂, less this stack's.", "check_against_measurements": "This method missed its check: for six elements, differences between mean shifts were 0.32 V off, where 0.25 was allowed and predicting no change gives 0.44. That supports a large change's direction, and not its size. The other quantities are unchecked. No measured shift was compared for Zr.", "limits": "There is no silicon channel, gate metal or fixed charge, and the layer was put at the interface by hand. The potentials have no explicit long-range electrostatics. PET-MAD's energies favour large dipoles more than r²SCAN's do, so it probably exaggerates differences between layers. The slab's free faces can set its gap. The melt's height is fixed by an assumed volume for each oxide, which the added thickness mostly repeats.", "note": "This is one small glass. Its step scatters from glass to glass by 0.6 to 1.2 V, depending on the layer, so only the mean of many is a prediction. A state's shares are as the DFT code divides it among the atoms, and another division would give other shares.", "zero_of_the_shifts": "The blank only adds HfO₂ to HfO₂, which should shift nothing, yet its vacuum step lies 0.26 ± 0.05 V from that of the stack with no layer, for an unknown cause. So the zero of these shifts is unsure by about that much, and those from the blank were mostly more negative than the measured ones. This layer's mean shift is negative from the blank and positive from the stack with no layer, so the calculation doesn't show which way it moves a threshold.", "threshold_shift_of_all_cells_V": {"mean": -0.092, "standard_error": 0.071, "cells": 126, "mean_from_the_stack_with_no_layer": 0.18}, "r2SCAN": {"vacuum_step_hafnia_less_silica_eV": -0.941, "slab_gap_eV": 3.639, "highest_filled_state_shares": {"Si": 0.0, "O": 0.93, "Hf": 0.06, "Zr": 0.0, "Ta": 0.0}, "lowest_empty_state_shares": {"Si": 0.03, "O": 0.35, "Hf": 0.01, "Zr": 0.0, "Ta": 0.61}, "threshold_shift_V": -0.664, "largest_force_left_eV_per_angstrom": 1.36, "dopants": {"Ta": {"effective_coordination_number": 4.82, "oxygen_bond_angstrom": 1.929, "share_of_its_oxygens_on_Si": 0.38, "share_of_its_oxygens_on_Hf": 0.5}, "Zr": {"effective_coordination_number": 6.02, "oxygen_bond_angstrom": 2.123, "share_of_its_oxygens_on_Si": 0.46, "share_of_its_oxygens_on_Hf": 0.62}}, "Si_O_Si_bridges": 40, "oxygens_on_one_Si": 17, "O_O_bonds": 0}, "structure_from_the_learned_potentials": {"cell_angstrom": [10.5, 10.5, 30.0], "elements": "Si Si O O Si O O Si O Si Si Si O O O O Si Si O O O O Si O O O O O Si O Si O O O O O Si O Si O Si O O O O O O O O O Si O Si Si Si Si O Si O O O O O Si Si O O O O O O Si O Hf O Hf O O O O O O O O O Hf O Hf Hf O O O O O O Hf Hf O Hf Hf O O O O O O Hf Hf O Hf Hf Hf O O Hf O Hf O O Hf O Hf O O Hf Hf O Hf O O O O O O Hf O O O O Hf O Hf O O O Zr O O Ta O O Ta O Zr O O Ta Ta Ta O O O O O O O Ta O O O O", "tags": "011000010001101000101101010110100101011010111000000101110001111011010101222121111121211212211212111121122221112122212222222212112221112211221111111111111111111111111111111", "positions_angstrom": [[4.136, 7.156, 6.527], [7.519, 8.629, 13.134], [4.941, 6.004, 13.004], [8.192, 3.64, 8.845], [0.783, 10.255, 6.179], [3.46, 0.611, 9.211], [5.888, 6.121, 8.746], [3.939, 6.341, 11.82], [10.328, 5.417, 8.124], [1.398, 2.364, 6.673], [1.23, 7.497, 6.098], [5.356, 8.308, 15.189], [7.822, 7.699, 11.797], [1.045, 3.868, 6.249], [2.525, 2.759, 10.167], [9.166, 0.664, 9.044], [3.33, 0.616, 7.604], [4.938, 7.411, 9.142], [4.518, 7.383, 10.7], [4.761, 0.127, 7.064], [4.152, 3.567, 13.705], [3.71, 1.523, 15.833], [5.347, 4.935, 7.724], [2.546, 0.698, 11.996], [4.253, 4.158, 8.633], [7.191, 5.12, 14.88], [7.31, 9.97, 7.28], [3.51, 5.028, 10.984], [8.922, 6.669, 11.172], [4.71, 5.647, 6.408], [8.715, 3.631, 10.361], [0.608, 2.029, 8.054], [0.932, 1.259, 5.544], [0.955, 0.635, 10.181], [3.703, 7.352, 8.086], [3.245, 4.854, 16.031], [5.804, 9.42, 7.348], [4.824, 2.763, 11.181], [8.405, 4.116, 15.354], [8.168, 1.87, 6.899], [10.422, 1.608, 9.422], [9.794, 10.191, 6.775], [7.735, 10.268, 12.882], [4.6, 0.995, 13.413], [4.324, 9.602, 15.331], [0.265, 6.257, 5.655], [1.03, 7.616, 7.728], [5.348, 8.243, 6.28], [2.071, 10.156, 7.197], [5.714, 8.797, 8.852], [7.937, 3.423, 7.272], [10.204, 2.988, 10.255], [8.584, 0.428, 7.522], [2.484, 1.155, 10.41], [3.849, 3.698, 10.183], [1.144, 7.261, 11.651], [6.418, 3.913, 7.095], [10.377, 4.962, 6.562], [2.784, 7.264, 5.67], [0.826, 8.863, 11.884], [1.354, 6.81, 10.1], [8.062, 2.462, 11.311], [1.6, 3.26, 17.099], [0.256, 6.779, 8.893], [4.925, 2.492, 12.807], [10.25, 6.583, 12.136], [2.973, 2.084, 6.974], [9.388, 7.231, 9.692], [0.846, 8.879, 5.328], [2.52, 6.942, 12.424], [8.918, 4.305, 6.317], [4.838, 0.661, 14.98], [3.641, 0.38, 24.608], [10.26, 7.378, 23.144], [6.127, 2.129, 22.844], [4.123, 5.547, 20.458], [6.124, 5.628, 22.852], [7.123, 6.09, 17.493], [4.233, 6.248, 18.384], [1.849, 1.796, 20.625], [2.428, 8.207, 16.827], [10.063, 1.103, 12.68], [0.875, 9.126, 22.852], [5.393, 3.692, 16.414], [0.873, 5.629, 22.858], [5.028, 5.002, 14.778], [7.693, 3.714, 19.973], [2.348, 2.129, 24.236], [6.545, 4.005, 18.202], [8.889, 3.877, 24.613], [8.85, 2.134, 22.649], [4.974, 7.43, 20.982], [10.19, 0.394, 20.9], [3.603, 2.136, 22.652], [5.151, 0.256, 17.561], [10.26, 3.878, 23.141], [3.705, 2.195, 20.435], [7.341, 9.343, 18.548], [8.375, 5.628, 20.582], [8.839, 2.185, 20.52], [6.125, 9.127, 22.849], [7.696, 7.562, 20.229], [10.05, 4.11, 21.083], [3.601, 9.126, 22.656], [3.638, 3.878, 24.611], [8.847, 5.627, 22.656], [2.346, 5.627, 24.241], [3.57, 8.922, 20.566], [0.743, 9.953, 14.623], [8.702, 9.428, 20.243], [2.346, 9.127, 24.24], [0.958, 0.847, 19.205], [8.889, 0.381, 24.603], [8.888, 7.378, 24.614], [7.595, 9.127, 24.237], [10.097, 7.087, 21.01], [10.263, 0.379, 23.136], [6.448, 3.877, 24.662], [3.598, 5.627, 22.654], [7.597, 2.129, 24.233], [3.638, 7.377, 24.609], [5.013, 0.379, 23.138], [6.45, 0.38, 24.662], [1.198, 3.877, 24.668], [0.952, 5.741, 20.21], [7.595, 5.627, 24.239], [9.967, 9.826, 18.589], [10.324, 4.098, 17.598], [1.2, 0.379, 24.662], [1.198, 7.38, 24.672], [6.447, 7.379, 24.665], [2.213, 9.714, 19.336], [4.449, 0.347, 20.924], [2.462, 7.073, 20.462], [5.01, 3.878, 23.137], [8.849, 9.124, 22.654], [7.699, 0.56, 20.56], [2.456, 4.421, 20.246], [0.875, 2.13, 22.849], [5.01, 7.376, 23.138], [9.848, 7.89, 16.692], [6.204, 7.487, 18.8], [4.523, 8.728, 18.771], [6.234, 5.569, 19.712], [1.402, 5.746, 18.016], [3.296, 9.99, 17.557], [8.313, 3.587, 16.906], [7.08, 1.907, 18.227], [10.309, 9.714, 16.619], [8.789, 2.908, 14.337], [6.393, 0.774, 15.402], [6.96, 0.339, 17.319], [3.047, 1.526, 18.42], [8.274, 6.954, 15.965], [5.987, 8.459, 13.692], [8.778, 0.156, 16.301], [0.959, 10.438, 12.861], [3.495, 2.974, 17.079], [2.905, 6.429, 17.116], [8.467, 8.023, 14.282], [4.523, 6.941, 15.526], [6.49, 2.558, 13.235], [8.483, 5.094, 11.016], [9.658, 5.402, 18.972], [4.539, 3.444, 18.686], [10.076, 2.418, 18.819], [8.13, 1.661, 13.0], [4.86, 3.79, 21.136], [9.623, 5.189, 15.733], [1.312, 0.262, 17.112], [6.55, 8.34, 16.3]]}, "structure_after_r2SCAN": {"cell_angstrom": [10.5, 10.5, 30.0], "elements": "Si Si O O Si O O Si O Si Si Si O O O O Si Si O O O O Si O O O O O Si O Si O O O O O Si O Si O Si O O O O O O O O O Si O Si Si Si Si O Si O O O O O Si Si O O O O O O Si O Hf O Hf O O O O O O O O O Hf O Hf Hf O O O O O O Hf Hf O Hf Hf O O O O O O Hf Hf O Hf Hf Hf O O Hf O Hf O O Hf O Hf O O Hf Hf O Hf O O O O O O Hf O O O O Hf O Hf O O O Zr O O Ta O O Ta O Zr O O Ta Ta Ta O O O O O O O Ta O O O O", "tags": "011000010001101000101101010110100101011010111000000101110001111011010101222121111121211212211212111121122221112122212222222212112221112211221111111111111111111111111111111", "positions_angstrom": [[4.136, 7.156, 6.527], [7.797, 8.831, 12.805], [5.09, 6.193, 12.803], [8.192, 3.64, 8.845], [0.783, 10.255, 6.179], [3.46, 0.611, 9.211], [5.888, 6.121, 8.746], [3.925, 6.425, 11.763], [10.328, 5.417, 8.124], [1.398, 2.364, 6.673], [1.23, 7.497, 6.098], [5.818, 8.525, 14.909], [7.908, 7.764, 11.58], [1.045, 3.868, 6.249], [2.603, 2.804, 10.222], [9.166, 0.664, 9.044], [3.33, 0.616, 7.604], [4.938, 7.411, 9.142], [4.425, 7.495, 10.65], [4.761, 0.127, 7.064], [4.27, 3.77, 13.496], [4.176, 1.84, 15.424], [5.347, 4.935, 7.724], [2.707, 0.691, 11.958], [4.253, 4.158, 8.633], [7.792, 5.499, 14.562], [7.31, 9.97, 7.28], [3.518, 5.098, 10.948], [8.953, 6.652, 11.086], [4.71, 5.647, 6.408], [8.652, 3.615, 10.381], [0.608, 2.029, 8.054], [0.932, 1.259, 5.544], [0.975, 0.729, 10.264], [3.703, 7.352, 8.086], [3.847, 5.09, 15.735], [5.804, 9.42, 7.348], [5.034, 2.93, 11.042], [8.94, 4.427, 15.041], [8.168, 1.87, 6.899], [10.406, 1.63, 9.432], [9.794, 10.191, 6.775], [7.893, 10.419, 12.477], [5.237, 1.25, 13.209], [4.815, 9.835, 14.948], [0.265, 6.257, 5.655], [1.03, 7.616, 7.728], [5.348, 8.243, 6.28], [2.071, 10.156, 7.197], [5.714, 8.797, 8.852], [7.937, 3.423, 7.272], [10.155, 2.988, 10.277], [8.584, 0.428, 7.522], [2.55, 1.208, 10.41], [3.91, 3.766, 10.184], [1.144, 7.267, 11.626], [6.418, 3.913, 7.095], [10.377, 4.962, 6.562], [2.784, 7.264, 5.67], [0.814, 8.872, 11.773], [1.361, 6.79, 10.084], [7.954, 2.483, 11.318], [2.19, 3.51, 16.86], [0.256, 6.779, 8.893], [5.222, 2.787, 12.672], [10.261, 6.546, 12.077], [2.973, 2.084, 6.974], [9.394, 7.244, 9.621], [0.846, 8.879, 5.328], [2.513, 6.965, 12.424], [8.918, 4.305, 6.317], [5.464, 0.92, 14.852], [4.374, 0.83, 24.164], [10.994, 7.828, 22.7], [6.86, 2.578, 22.4], [4.78, 5.984, 20.068], [6.858, 6.077, 22.408], [7.705, 6.454, 17.13], [4.863, 6.711, 18.019], [2.504, 2.32, 20.119], [2.993, 8.534, 16.512], [10.083, 1.187, 12.744], [1.609, 9.576, 22.408], [6.006, 3.896, 16.068], [1.606, 6.079, 22.414], [5.586, 5.043, 14.361], [8.34, 4.12, 19.572], [3.081, 2.579, 23.792], [7.131, 4.4, 17.864], [9.622, 4.327, 24.169], [9.583, 2.583, 22.205], [5.678, 7.903, 20.5], [10.902, 0.825, 20.483], [4.336, 2.585, 22.208], [5.832, 0.663, 16.54], [10.994, 4.328, 22.697], [4.385, 2.635, 20.032], [7.913, 9.815, 18.179], [9.049, 6.038, 20.151], [9.476, 2.578, 20.102], [6.859, 9.577, 22.405], [8.377, 7.972, 19.767], [10.743, 4.563, 20.636], [4.334, 9.576, 22.212], [4.372, 4.327, 24.167], [9.58, 6.077, 22.212], [3.08, 6.077, 23.797], [4.235, 9.374, 20.128], [1.156, 10.052, 14.395], [9.404, 9.794, 19.938], [3.08, 9.576, 23.796], [1.621, 1.276, 18.784], [9.622, 0.83, 24.159], [9.621, 7.828, 24.17], [8.329, 9.576, 23.793], [10.781, 7.568, 20.569], [10.997, 0.828, 22.692], [7.181, 4.326, 24.218], [4.331, 6.077, 22.21], [8.331, 2.579, 23.789], [4.371, 7.827, 24.165], [5.747, 0.828, 22.694], [7.184, 0.83, 24.218], [1.931, 4.326, 24.224], [1.628, 6.187, 19.773], [8.329, 6.076, 23.795], [10.593, 10.139, 18.256], [10.935, 4.48, 17.209], [1.934, 0.829, 24.218], [1.931, 7.83, 24.228], [7.181, 7.828, 24.221], [2.833, 10.115, 18.949], [5.146, 0.791, 20.5], [3.138, 7.53, 20.058], [5.743, 4.327, 22.693], [9.583, 9.574, 22.21], [8.397, 0.926, 20.22], [3.116, 4.884, 19.909], [1.609, 2.58, 22.405], [5.744, 7.826, 22.694], [10.37, 8.185, 16.325], [6.816, 7.893, 18.409], [5.206, 9.283, 18.306], [6.874, 5.982, 19.332], [2.047, 6.037, 17.616], [3.901, 10.351, 17.108], [8.839, 3.966, 16.617], [7.627, 2.206, 17.925], [10.903, 9.987, 16.332], [9.132, 3.136, 14.097], [7.156, 1.156, 14.753], [7.688, 0.698, 16.929], [3.839, 1.781, 18.028], [8.798, 7.245, 15.554], [6.328, 8.546, 13.398], [9.413, 0.538, 15.952], [1.017, 10.521, 12.643], [4.088, 3.279, 16.711], [3.562, 6.767, 16.713], [8.887, 8.381, 13.911], [5.05, 7.149, 15.275], [6.667, 3.337, 13.232], [8.453, 5.108, 10.973], [10.287, 5.826, 18.546], [5.101, 3.876, 18.315], [10.631, 2.754, 18.397], [8.167, 1.777, 13.074], [5.568, 4.221, 20.705], [10.241, 5.422, 15.352], [1.915, 0.583, 16.721], [7.064, 8.635, 15.966]]}, "run_times": ["melt and quench of 2 cells with the learned potential PET-MAD, 64 runs (171 atoms): 2,105 to 7,622 s each on 4 vCPUs (AMD EPYC, Intel Xeon).", "r²SCAN relaxation, 127 runs (171 atoms): 131 to 678 s each on 16 vCPUs (AMD EPYC, Intel Xeon).", "HSE06 single point, 4 runs (171 atoms): 549 to 724 s each on 16 vCPUs (AMD EPYC)."]}